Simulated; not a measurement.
{"formula": "Nb3B2S", "space_group": "P6_3/mmc", "property": "electric field gradients and quadrupole couplings", "method": {"name": "r²SCAN", "program": "dft", "known_error": "In our tests on 74 crystals, 83 quadrupole couplings of various elements lay typically 10% from the measured ones, and within 25% four times in five, though small ones can be far off."}, "notes": ["The gradients are for atoms at rest. Vzz is the tensor's principal value of largest size. A coupling is the size of eQVzz/h, for the isotope's tabulated quadrupole moment Q (Stone, IAEA, INDC(NDS)-0833, 2021). A site's number counts its element's sites in the structure's order."], "caution": "Some of these results are doubtful; see the notes after them.", "values": {"sites": {"Nb1": {"Vzz_1e21_V_per_m2": -0.62, "asymmetry": 0.0, "isotope": "93Nb", "quadrupole_coupling_size_MHz": 4.78, "highest_NQR_line_MHz": 0.796}, "Nb2": {"Vzz_1e21_V_per_m2": 2.02, "asymmetry": 0.0, "isotope": "93Nb", "quadrupole_coupling_size_MHz": 15.6, "highest_NQR_line_MHz": 2.61}, "B": {"Vzz_1e21_V_per_m2": 0.35, "asymmetry": 0.0, "Vzz_axis": "along c", "isotope": "11B", "quadrupole_coupling_size_MHz": 0.347, "highest_NQR_line_MHz": 0.174}, "S": {"Vzz_1e21_V_per_m2": 1.99, "asymmetry": 0.0, "isotope": "33S", "quadrupole_coupling_size_MHz": 3.34, "highest_NQR_line_MHz": 1.67}}}, "structure": {"cell": {"a": 3.331, "c": 16.894}, "sites": [["Nb", "2a", 0, 0, 0], ["Nb", "4f", "1/3", "2/3", 0.1465], ["B", "4f", "1/3", "2/3", 0.5777], ["S", "2b", 0, 0, 0.25]], "relaxed_in": "r²SCAN", "starting_structure": "a calculated one from the Open Quantum Materials Database"}, "ground_state": {"method": "r²SCAN", "program": "dft", "energy_above_hull_meV_per_atom": 87, "magnetic_order": "none"}, "notes_on_the_results": {"notes": ["By Löwdin's projections, B's p orbital along the axis of Vzz holds 0.85 electrons, and the two across it 0.89 each on average. These counts move charge from anions to cations, so they compare only between sites with like neighbours, and to about 0.03 electron. In our tests an imbalance of under 0.2 electron followed the gradient poorly.", "At Nb1, Nb2 and S, a coarser mesh of k-points may change the gradient by up to a quarter, or by 0.04 × 10²¹ V/m² where it is small."]}, "run_times": {"this_property": ["r²SCAN single point with electric field gradients (12 atoms, 1,444 k-points): 6 s on 16 vCPUs (AMD EPYC).", "r²SCAN single point with electric field gradients (12 atoms, 675 k-points): 10 s on 4 vCPUs (AMD EPYC).", "r²SCAN single point (12 atoms, 675 k-points): 13 s on 4 vCPUs (AMD EPYC).", "Together these used 3.1 vCPU-minutes."]}}